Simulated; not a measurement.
{"formula": "Nb6RhPd", "space_group": "Pm-3", "property": "surface energy and work function", "of": {"face": "(1 1 0)", "termination": "half a plane of Nb, with 2 Nb at 0.91 Å and RhPd at 1.82 Å beneath it as cut"}, "method": {"name": "r²SCAN on a slab", "program": "dft", "known_error": "In our r²SCAN tests, work functions were 0.2 eV too low on average and up to 0.7 (37 faces of 16 crystals), and five elements' mean surface energies within 21% of measurement; compounds' are untested."}, "notes": ["The surface stress is rough: in our test on one face of a metal, it went from 0.8 to 1.9 N/m with the mesh and the thickness.", "The cut leaves half of one plane on each side, and a face that ends in a whole plane can have very different values.", "The cut breaks 37.2 Nb–Nb (2.56 to 3.16 Å), 10.6 Nb–Pd (2.89 Å) and 10.6 Nb–Rh (2.88 Å) bonds per nm², for the two new faces together.", "The slab is bare and stoichiometric. A learned potential (PET-OMat) chose its cut and starting positions, from which r²SCAN relaxed it. A reconstruction may have been missed, and no other thickness was tried."], "structure": {"cell": {"a": 5.16}, "sites": [["Nb", "6f", 0.2482, 0, 0.5], ["Rh", "1a", 0, 0, 0], ["Pd", "1b", 0.5, 0.5, 0.5]], "relaxed_in": "r²SCAN", "starting_structure": "a calculated one from the Materials Project", "slab": {"atoms": 48, "thickness_A": 10.9, "surface_cell": {"a": 5.16, "b": 14.6, "gamma": 90.0}}}, "values": {"surface_energy_J_per_m2": 2.77, "work_function_eV": 3.93, "tensile_surface_stress_averaged_over_directions_N_per_m": 1.9, "outer_atoms_move_out_from_slab_middle_A": {"Nb": -0.29}}, "ground_state": {"method": "r²SCAN", "program": "dft", "energy_above_hull_meV_per_atom": 14, "magnetic_order": "none"}, "notes_on_the_results": {"notes": ["Another cut of this face gives 2.68 J/m², as the mean of its two sides.", "Another cut of this face gives 2.71 J/m², as the mean of its two sides."]}, "run_times": {"this_property": ["The learned potential PET-OMat, first guess at the structure, which DFT may not use (8 atoms): 7 s on 4 vCPUs (AMD EPYC).", "The learned potential PET-OMat, screening and relaxations of candidate slabs, 3 runs (at most 112 atoms): from 40 s (1 face) to 2.6 min (9 faces) on 16 vCPUs (AMD EPYC), summing to 4.3 min.", "r²SCAN relaxation in a fixed cell, 7 runs (cell with vacuum): from 28 s (24 atoms, 35 k-points, 6 steps) to 7.5 min (64 atoms, 15 k-points, 7 steps) on 16 vCPUs, summing to 13 min.", "r²SCAN single point, 9 runs: from 23 s (32 atoms, 64 k-points, cell with vacuum) to 2.0 min (64 atoms, 40 k-points, cell with vacuum) on 16 vCPUs, summing to 7.8 min.", "r²SCAN single point, 3 runs (8 atoms): from 56 s (1,573 k-points) to 2.2 min (1,408 k-points) on 4 vCPUs (Intel Xeon), summing to 4.8 min.", "Together these used 6.9 vCPU-hours.", "These runs were for 7 cuts of its faces together."]}}